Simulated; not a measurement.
{"formula": "Ca3ReH7", "space_group": "P6_3/mmc", "property": "spin–orbit splittings at the band edges", "method": {"name": "r²SCAN with spin–orbit coupling", "program": "dft", "known_error": "In our tests on 11 semiconductors with no atom heavier than tellurium, r²SCAN's split-off energies were typically 5% under the measured ones (in Carrier and Wei, arXiv:cond-mat/0403409), while its gaps are usually too narrow, and its spin splittings have had only one test against measurement (Sakano et al., arXiv:1205.3005)."}, "notes": ["The bands, and so the gap, were made self-consistent with spin–orbit coupling, with no atom moved.", "The crystal has an inversion, which with time reversal keeps every level twofold, so no band's spins are split.", "The remaining notes are on the crystal's structure and ground state.", "The gap in r²SCAN is typically 20 to 30% too narrow, by our tests.", "With spin–orbit coupling a gap in r²SCAN is usually too narrow, so it needn't be nearer the real one than the gap without."], "values": {"r²SCAN_gap_without_the_coupling_eV": 1.63, "r²SCAN_gap_with_the_coupling_eV": 1.47, "valence_top_at": "Γ", "conduction_bottom_at": "M", "valence_spin_splitting_meV": 0, "valence_spin_splitting_coefficient_α_eV_Å": 0, "conduction_spin_splitting_meV": 0, "conduction_spin_splitting_coefficient_α_eV_Å": 0}, "structure": {"cell": {"a": 5.201, "c": 12.107}, "sites": [["Ca", "2b", 0, 0, 0.25], ["Ca", "4f", "1/3", "2/3", 0.0639], ["Re", "2a", 0, 0, 0], ["H", "2c", "1/3", "2/3", 0.25], ["H", "12k", 0.1588, 0.3176, 0.5879]], "relaxed_in": "r²SCAN", "starting_structure": "a guess, made by putting other elements into another crystal's structure, and relaxing or resizing it with learned potentials"}, "ground_state": {"method": "r²SCAN", "program": "dft", "energy_above_hull_meV_per_atom": 0, "magnetic_order": "none"}, "notes_on_the_results": {"notes": ["Without the coupling, the valence edge at M has three levels within 137 meV. With it, the second pair of levels there lies 199 meV lower than the first, and the third 306 meV lower. The closest fit to one threefold level has a split-off energy of 233 meV, with the reverse of the coupling's sign in p orbitals. That doesn't count as a value, since without the coupling another level lies only 238 meV beyond them, and may be among those pairs.", "Without the coupling, the conduction edge isn't a threefold level that lies clear of the other bands, so it gets no split-off energy."]}, "run_times": {"this_property": ["r²SCAN+SOC single point with band energies (22 atoms, 50 k-points, with a search for the band edges over many further k-points): 12 s on 16 vCPUs (Intel Xeon)."]}}